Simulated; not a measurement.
{"formula": "KMgNiAtO6", "space_group": "P312", "property": "effective masses", "method": {"name": "r²SCAN+U without spin–orbit coupling or phonons, as the bare bands' conductivity masses, averaged over each edge's carriers at 300 K", "program": "The DFT code and BoltzTraP2 26.3.1"}, "notes": ["A carrier's mass is the harmonic mean over directions.", "The distance to the next band is the least at one k-point, among the states within 0.1 eV of the edge.", "The masses are averaged over magnetic domains.", "Spin–orbit coupling on its heavy atoms can change the masses markedly.", "The moments are held in their order, which a real crystal may have lost at 300 K. Another order, even of nearly the same energy, can halve or double a heavy mass.", "Values are capped at 50 mₑ. A heavier mass is only rough, and the interpolation's noise can make it far too light.", "These masses can depend strongly on the U, and with the same U two codes differed by a quarter in one of our tests. Real carriers in such a crystal may hop as small polarons, which are left out.", "The remaining notes are on the crystal's structure and ground state.", "Nearly all the compounds of At from which the hull is built are copies of like elements' compounds, so a missing competing phase is likelier than usual.", "Spin–orbit coupling, left out unless a result names it, is strong in At. In our r²SCAN tests it raised four astatides' formation energies by 0.2 eV per At atom, lowered KAtF₄'s by as much, and narrowed the astatides' gaps by up to 0.9 eV.", "In our tests on oxides of divalent Mn or Ni, the gap in r²SCAN with a U was mostly too narrow, by up to 1.8 eV.", "r²SCAN+U can choose the wrong magnetic order, or give one to a crystal that really has none."], "caution": "Some of these results are doubtful; see the notes after them.", "structure": {"cell": {"a": 5.311, "c": 6.522}, "sites": [["K", "1a", 0, 0, 0], ["Mg", "1b", 0, 0, 0.5], ["Ni", "1d", "1/3", "2/3", 0.5], ["At", "1f", "2/3", "1/3", 0.5], ["O", "6l", 0.3454, 0.0119, 0.6622]], "relaxed_in": "r²SCAN+U (U = 2.4 eV on Ni)", "starting_structure": "a guess, made by putting other elements into another crystal's structure, with its cell estimated from like compounds, by learned potentials and a fit to DFT's volumes"}, "values": {"electron_mass_mₑ": 1.1, "electron_masses_by_direction_mₑ": {"in the ab plane": 0.89, "along c": 1.7}, "electron_density_of_states_mass_mₑ": 1.0, "effective_density_of_conduction_states_at_300_K_per_cm3": 2.6e+19, "distance_to_the_next_conduction_band_of_its_spin_eV": 0.37, "hole_mass_mₑ": 13, "hole_masses_by_direction_mₑ": {"in the ab plane": 8.6, "along c": "over 50"}, "hole_density_of_states_mass_mₑ": 15, "effective_density_of_valence_states_at_300_K_per_cm3": 1.5e+21, "distance_to_the_next_valence_band_of_its_spin_eV": 0.0}, "ground_state": {"method": "r²SCAN+U", "program": "dft", "energy_above_hull_meV_per_atom": 84, "magnetic_order": "antiferromagnetic"}, "notes_on_the_results": {"notes": ["Holes: 8.61 mₑ in the ab plane and 190 along c, with a harmonic mean of 12.6. Their density-of-states mass, with all bands and valleys, is 15.2 mₑ. At the edge's own wavevector, the next band of its spin lies 0.06 eV lower. Among the states within 0.1 eV of the edge, that vertical distance falls to zero.", "The gap of these bands, 1.42 eV, is well under HSE06's, 2.43, but HSE06 can overstate the gaps of such compounds, so either may be the nearer.", "The magnetic cell is twice as large as the crystal's primitive cell. That folds the bands, so the next band can be the same one, brought from another wavevector."], "on_the_method": {"known_error": "We have no test on magnets or on bands as narrow as its holes', whose masses depend strongly on the functional and the U, and whose real carriers often hop as small polarons."}}, "run_times": {"this_property": ["r²SCAN+U single point with band energies, 6 runs (20 atoms, 144 k-points, spin-polarised): from 28 s (bands at 1 k-point) to 4.7 min (bands at 320 k-points) on 16 vCPUs, summing to 11 min.", "BoltzTraP2, band interpolation and Boltzmann transport (20 atoms, 10 bands, 368 irreducible k-points): 10 s on 4 vCPUs (AMD EPYC).", "Together these used 2.9 vCPU-hours."]}}